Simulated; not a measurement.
{"material": "amorphous Ti₉₁Ta₉ oxide", "family": "optical oxide films and glasses", "design": {"base": "Ti", "second": "Ta", "second_percent": 9, "third": null, "third_percent": 0, "fourth": null, "fourth_percent": 0}, "nominal_atomic_percent": {"O": 67.16, "Ta": 2.96, "Ti": 29.89}, "method": "One cell of this glass, which learned potentials quenched from the melt and DFT then relaxed. One cell's values scatter about the glass's. Springs kept the hot anions from pairing. So fast a quench leaves more disorder than a real glass has, and the composition may really crystallise or unmix. VASP then calculated the cells in r²SCAN+rVV10 at one k-point, without spin. A learned potential proposes how the ions follow a strain or a field, and directions in which it slides are pinned. That can leave one cell's modulus a fifth too high. The moduli are Voigt's averages, an upper bound. Neighbours are counted within 1.32 times the cation's usual distance to its three nearest anions, and their means are over the cations. The mean bond length averages each kind of bond's median. The formation energy is from the elements' crystals and molecules, with no correction. The electrons' responses are plain r²SCAN's. The spectrum is of independent electrons on a finer mesh, with the empty bands raised by HSE06's shift. Tauc's line is fitted where α is 30,000 to 200,000 per cm, and no gap is given where it ends well below the cells' lowest transitions. The index is at 633 nm, from ε∞ in a finite field, with that spectrum's dispersion.", "check_against_measurements": {"summary": "Against measurements on dense films and bulk glasses of oxides and oxynitrides, this method's mean error, and its root-mean-square error in a change, were: density 1% low and 5% (45 cases); Young's modulus 18% low and 21% (29 cases); index 1% high and 3% (34 cases); dielectric constant κ 3% low and 37% (76 cases); Tauc gap 13% low and 23% (31 cases, and 1 with no value). Over amorphous materials of all sorts, they were 1% high and 2% for 50 bond lengths, and 1% high and 13% for 53 coordination numbers. No formation energy or thermal conductivity was compared.", "properties": {"density": {"bar": "met", "least_change_taken_as_resolved": "12%"}, "Young's modulus": {"bar": "missed, with an error in a change of 21% (23% among films), against a bar of 11% and 64% for predicting no change", "least_change_taken_as_resolved": "26%"}, "refractive index": {"bar": "missed, with an error in a change of 4.1% among films, against a bar of 3.5% and 19% for predicting no change", "least_change_taken_as_resolved": "7%"}, "dielectric constant κ": {"bar": "missed, with an error in a change of 37% (45% among films), against a bar of 15% and 90% for predicting no change", "least_change_taken_as_resolved": "57%"}, "Tauc gap": {"bar": "missed, with an error in a change of 23%, against a bar of 9% and 39% for predicting no change", "least_change_taken_as_resolved": "26%"}, "mean bond length": {"bar": "missed, with an error in a change of 2.7% among films, against a bar of 2% and 22% for predicting no change", "least_change_taken_as_resolved": "4%"}, "mean coordination number": {"bar": "missed, with an error in a change of 13% (15% among films), against a bar of 10% and 69% for predicting no change", "least_change_taken_as_resolved": "17%"}}}, "atoms_in_the_cell": {"O": 65, "Ta": 2, "Ti": 30}, "density_g_per_cm3": 4.324, "youngs_modulus_gpa": 124.408, "mean_coordination": 5.688, "mean_bond_length_angstrom": 1.944, "formation_energy_ev_per_atom": -3.264, "static_dielectric_constant": 34.387, "refractive_index": 2.445, "tauc_gap_ev": 4.058, "bulk_modulus_gpa": 97.343, "shear_modulus_gpa": 48.333, "electronic_dielectric_constant": 5.603, "hse06_gap_between_levels_at_gamma_ev": 3.944, "failures": [], "structure_from_the_learned_potential": {"cubic_cell_side_angstrom": 10.281, "positions_angstrom": {"O": [[5.822, 6.879, 6.621], [2.573, 2.518, 0.382], [6.706, 6.776, 3.496], [7.882, 7.464, 1.575], [10.02, 9.226, 6.109], [5.147, 2.521, 0.903], [3.016, 3.985, 2.265], [1.503, 2.064, 3.977], [5.08, 7.589, 8.919], [2.276, 6.468, 3.251], [6.121, 1.379, 3.365], [1.811, 9.335, 3.717], [7.859, 2.541, 0.073], [7.414, 3.772, 2.464], [8.179, 7.518, 6.87], [8.001, 0.735, 6.145], [3.977, 3.53, 8.988], [8.034, 5.234, 0.338], [6.133, 5.03, 8.786], [1.779, 10.155, 6.832], [10.225, 7.995, 2.757], [7.535, 7.94, 9.374], [3.516, 0.882, 2.037], [5.055, 1.738, 6.871], [2.474, 7.833, 8.538], [4.957, 9.193, 3.556], [8.231, 0.313, 8.996], [7.849, 5.249, 5.381], [5.708, 0.961, 9.291], [2.136, 8.567, 0.989], [5.454, 4.271, 6.269], [2.163, 7.702, 5.868], [5.217, 4.681, 3.659], [9.924, 8.721, 8.566], [5.433, 5.06, 1.047], [4.198, 6.491, 5.036], [0.243, 1.702, 6.072], [8.425, 5.465, 8.13], [8.908, 5.639, 2.804], [7.707, 9.096, 3.695], [3.028, 0.965, 8.804], [4.204, 9.207, 6.889], [8.319, 1.132, 2.029], [9.899, 6.891, 4.921], [3.011, 5.853, 0.021], [8.588, 2.608, 4.415], [2.378, 2.701, 7.078], [1.142, 4.234, 9.033], [4.274, 9.563, 10.178], [6.598, 9.564, 7.596], [0.179, 1.719, 9.251], [2.941, 4.131, 5.248], [3.285, 0.795, 5.066], [3.263, 5.608, 7.544], [9.637, 9.446, 0.727], [4.881, 7.515, 1.467], [0.213, 6.663, 10.176], [6.524, 9.644, 1.04], [9.927, 0.258, 3.887], [0.839, 0.939, 1.483], [9.996, 4.023, 6.546], [7.66, 2.8, 7.674], [0.538, 6.524, 7.42], [0.132, 3.382, 1.811], [0.486, 4.436, 4.23]], "Ta": [[3.895, 7.305, 6.807], [3.605, 7.713, 0.123]], "Ti": [[1.005, 8.466, 7.373], [9.157, 1.065, 0.064], [9.237, 5.831, 6.432], [4.04, 1.147, 0.112], [6.094, 9.356, 9.508], [3.96, 3.904, 7.175], [3.537, 0.571, 6.951], [6.813, 6.666, 8.161], [8.651, 7.342, 3.557], [6.22, 8.488, 2.429], [1.248, 3.321, 5.462], [8.861, 2.488, 6.216], [7.626, 4.142, 9.173], [1.773, 2.506, 8.909], [1.669, 2.487, 2.124], [8.566, 9.264, 7.315], [1.184, 0.355, 5.05], [3.464, 5.088, 3.785], [3.993, 4.162, 0.532], [6.002, 5.562, 5.078], [4.425, 0.595, 3.568], [9.365, 3.942, 3.178], [9.125, 7.807, 0.112], [0.903, 9.478, 1.965], [7.066, 5.564, 1.807], [1.432, 5.971, 8.975], [1.288, 7.543, 4.175], [6.596, 1.182, 7.632], [8.22, 0.619, 3.834], [6.81, 2.257, 1.737]]}}, "structure_relaxed_by_dft": {"cubic_cell_side_angstrom": 10.291, "positions_angstrom": {"O": [[5.821, 6.881, 6.643], [2.572, 2.524, 0.363], [6.692, 6.79, 3.499], [7.878, 7.462, 1.603], [10.028, 9.243, 6.138], [5.144, 2.518, 0.906], [3.006, 3.978, 2.262], [1.53, 2.058, 3.971], [5.087, 7.596, 8.936], [2.286, 6.487, 3.232], [6.157, 1.355, 3.342], [1.815, 9.339, 3.738], [7.909, 2.546, 0.074], [7.405, 3.75, 2.443], [8.194, 7.536, 6.906], [8.02, 0.742, 6.178], [3.986, 3.563, 8.993], [8.023, 5.255, 0.356], [6.157, 5.026, 8.789], [1.806, 10.178, 6.786], [10.225, 7.995, 2.765], [7.546, 7.937, 9.401], [3.497, 0.889, 2.04], [5.092, 1.737, 6.921], [2.483, 7.834, 8.554], [4.953, 9.201, 3.579], [8.26, 0.306, 9.021], [7.838, 5.294, 5.404], [5.73, 0.955, 9.336], [2.112, 8.569, 1.016], [5.448, 4.262, 6.265], [2.161, 7.701, 5.881], [5.22, 4.7, 3.655], [9.95, 8.725, 8.587], [5.427, 5.059, 1.049], [4.192, 6.496, 5.049], [0.241, 1.723, 6.046], [8.46, 5.479, 8.157], [8.887, 5.628, 2.838], [7.724, 9.103, 3.693], [3.056, 0.993, 8.797], [4.211, 9.218, 6.911], [8.336, 1.113, 2.016], [9.912, 6.896, 4.928], [3.009, 5.857, 0.024], [8.592, 2.606, 4.407], [2.396, 2.688, 7.053], [1.168, 4.227, 9.0], [4.252, 9.573, 10.186], [6.614, 9.577, 7.642], [0.193, 1.697, 9.235], [2.926, 4.17, 5.247], [3.347, 0.821, 5.053], [3.251, 5.617, 7.551], [9.637, 9.433, 0.733], [4.868, 7.524, 1.465], [0.214, 6.645, 10.19], [6.52, 9.634, 1.055], [9.949, 0.253, 3.86], [0.816, 0.939, 1.449], [10.003, 4.037, 6.534], [7.688, 2.811, 7.691], [0.531, 6.547, 7.432], [0.13, 3.367, 1.79], [0.49, 4.425, 4.196]], "Ta": [[3.892, 7.315, 6.833], [3.574, 7.73, 0.12]], "Ti": [[0.996, 8.504, 7.352], [9.204, 1.051, 0.091], [9.254, 5.853, 6.448], [4.039, 1.143, 0.116], [6.089, 9.349, 9.548], [3.949, 3.909, 7.182], [3.564, 0.585, 6.936], [6.821, 6.675, 8.177], [8.648, 7.346, 3.57], [6.194, 8.465, 2.448], [1.236, 3.339, 5.45], [8.859, 2.492, 6.214], [7.662, 4.162, 9.185], [1.771, 2.49, 8.89], [1.686, 2.487, 2.108], [8.577, 9.28, 7.377], [1.203, 0.385, 5.016], [3.465, 5.111, 3.781], [3.97, 4.181, 0.524], [5.989, 5.572, 5.095], [4.454, 0.606, 3.558], [9.364, 3.929, 3.151], [9.126, 7.784, 0.143], [0.879, 9.496, 1.984], [7.049, 5.557, 1.83], [1.428, 5.973, 8.978], [1.294, 7.545, 4.178], [6.632, 1.195, 7.689], [8.224, 0.612, 3.814], [6.82, 2.247, 1.69]]}}, "run_times": ["melt and quench on the learned potential PET-MAD-S 1.6, 6 runs (97 to 101 atoms): 7,285 to 7,803 s each on 4 vCPUs (AMD EPYC).", "r²SCAN+rVV10 relaxation in VASP, 6 runs (97 to 101 atoms): 778 to 4,375 s each on 16 vCPUs (AMD EPYC, Intel Xeon).", "r²SCAN response to a field in VASP, 4 runs (97 to 101 atoms): 805 to 1,742 s each on 16 vCPUs (AMD EPYC, Intel Xeon).", "r²SCAN+rVV10 force constants in VASP, 4 runs (97 to 101 atoms): 561 to 3,274 s each on 16 vCPUs (AMD EPYC, Intel Xeon).", "r²SCAN+rVV10 elastic constants in VASP, 6 runs (97 to 101 atoms): 1,169 to 2,412 s each on 16 vCPUs (AMD EPYC, Intel Xeon).", "HSE06 levels in VASP, 4 runs (97 to 101 atoms): 180 to 330 s each on 16 vCPUs (AMD EPYC, Intel Xeon).", "r²SCAN optical spectrum in VASP, 4 runs (97 to 101 atoms): 618 to 795 s each on 16 vCPUs (AMD EPYC, Intel Xeon)."]}